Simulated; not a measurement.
{"formula": "Ti2AlN", "space_group": "P6_3/mmc", "property": "dilute substitutional solute", "of": {"solute": "Cr"}, "method": {"name": "r²SCAN supercell, relaxed in a fixed cell and corrected for its strain", "program": "dft", "known_error": "In pure non-magnetic metals, plain r²SCAN missed 22 measured heats of solution by 0.13 eV on average and up to 0.5, 32 changes of volume by 0.6 Å³ and up to 3.8, with transition metals' the worst, and 18 bindings with a vacancy by 0.07 eV and up to 0.2, and all three heats at saturation were 0.3 to 0.7 eV too high; no compound was checked."}, "notes": ["Those differ slightly, which adds to the error of any difference between the runs, and can by itself fail a check.", "One atom of Cr took the place of one of Al or Ti or N in a supercell of 96 atoms that repeats every 10.3 Å, and the atoms were relaxed in the fixed cell. Each of three unlike sites was calculated.", "No site between the atoms was calculated. Each relaxation kept its starting symmetry, so a lower form with less would have been missed. Zero-point motion and the entropy of vibrations are left out."], "structure": {"cell": {"a": 2.976, "c": 13.622}, "sites": [["Ti", "4f", "1/3", "2/3", 0.5856], ["Al", "2c", "1/3", "2/3", 0.25], ["N", "2a", 0, 0, 0]], "relaxed_in": "r²SCAN", "starting_structure": "a calculated one from the Materials Project"}, "values": {"replaces": "Al", "heat_of_solution_from_its_element_eV": 0.68, "chemical_potential_of_the_replaced_atom_for_that_heat_from_its_element_eV": -0.78, "heat_of_solution_at_saturation_eV": 0.68, "change_of_volume_Å3_per_solute_atom": 0.7, "solute_moment_μB": 3.2}, "ground_state": {"method": "r²SCAN", "program": "dft", "energy_above_hull_meV_per_atom": 0, "magnetic_order": "none"}, "notes_on_the_results": {"notes": ["Its heat of solution on Al is 0.68 eV, counted from antiferromagnetic bcc Cr (space group Im-3m). That is for the growth of the host that favours the solute most, with a chemical potential, counted from the element at 0 K, of −0.78 eV for Al, in equilibrium with solid Ti₂N from the Materials Project. It would be 0.94 eV on Ti and 5.47 eV on N, in the growth that favours each. So those differences aren't site preferences. In a growth in which the host is poorest in Al, the Cr prefers the site of Al to that of Ti by 0.74 eV. In a growth in which the host is poorest in Ti, the Cr prefers the site of Ti to that of Al by 0.23 eV. In a growth in which the host is poorest in N, the Cr prefers the site of Al to that of Ti by 0.68 eV. None of the compounds of Cr that were calculated would form first in that growth, so the heat at saturation is the same. The higher that is, the less dissolves. r²SCAN puts the magnetic metal Cr too low in energy beside many of its compounds, so a heat that is counted from it may be some tenths of an eV too high, above all where the solute loses its moment.", "Relaxing moves the nearest atoms: 6 Ti by 0.01 Å outwards on average; 6 Al by 0.05 Å inwards on average. By the cell's stress and the host's bulk modulus, each atom of Cr would swell the crystal by 0.7 Å³, or 5% of a mean atom's volume. The Cr has a moment of 3.25 μB. A real solute's may fluctuate or be screened, which this calculation can't show, and its size and heat depend on it. The cell has a net moment of 2.42 μB, along the solute's."]}, "run_times": {"this_property": ["Choice of a supercell: 2 s on 16 vCPUs (Intel Xeon).", "r²SCAN single point, 3 runs (8 atoms, 2,160 k-points): 15 to 16 s each on 4 vCPUs, summing to 46 s.", "r²SCAN single point, 5 runs (96 atoms): from 56 s (18 k-points, spin-polarised) to 5.4 min (180 k-points, spin-polarised) on 16 vCPUs (AMD EPYC), summing to 11 min.", "r²SCAN relaxation in a fixed cell, 10 runs (96 atoms, 18 k-points): from 46 s (6 steps) to 3.2 min (spin-polarised, 5 steps) on 16 vCPUs (AMD EPYC), summing to 16 min.", "r²SCAN single point (96 atoms, 180 k-points, spin-polarised): 62 min on 16 vCPUs (AMD EPYC).", "Together these used 24 vCPU-hours.", "Its runs, timed or not, include those on the perfect crystal, but not any shared ones behind its elements' energies and its competing phases."]}}